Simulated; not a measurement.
{"formula": "SrMgP3O2N5", "space_group": "P2_1/c", "property": "band gap", "method": {"name": "HSE06, without phonons or spin–orbit coupling, but for the values that name the coupling", "program": "dft"}, "structure": {"cell": {"a": 6.942, "b": 6.622, "c": 13.954, "beta": 118.42}, "sites": [["Sr", "4e", 0.0188, 0.2457, 0.3935], ["Mg", "4e", 0.4797, 0.0065, 0.115], ["P", "4e", 0.2242, 0.2406, 0.7102], ["P", "4e", 0.2408, 0.7245, 0.9116], ["P", "4e", 0.4366, 0.5172, 0.1195], ["O", "4e", 0.2125, 0.0917, 0.1298], ["O", "4e", 0.2788, 0.55, 0.4502], ["N", "4e", 0.0142, 0.6997, 0.7992], ["N", "4e", 0.2295, 0.5822, 0.0029], ["N", "4e", 0.3243, 0.0239, 0.6971], ["N", "4e", 0.3911, 0.2046, 0.3381], ["N", "4e", 0.4478, 0.6889, 0.8898]], "relaxed_in": "r²SCAN", "starting_structure": "a calculated one from the Materials Project"}, "values": {"band_gap_eV": 5.62, "gap_type": "direct", "valence_top_at": "Γ", "conduction_bottom_at": "Γ", "least_direct_gap_eV": 5.62, "band_gap_with_spin_orbit_eV": 5.62}, "ground_state": {"method": "r²SCAN", "program": "dft", "energy_above_hull_meV_per_atom": 0, "band_gap_eV": 4.77, "magnetic_order": "none"}, "notes_on_the_results": {"notes": ["Spin–orbit coupling doesn't change the gap in r²SCAN on this structure, and so is taken not to change HSE06's."], "on_the_method": {"known_error": "In our tests on crystals other than halides to which it gave 4 to 6 eV, HSE06 missed 14 measured band gaps by 0.4 eV on average, nearly always too narrow, and 28 edges of absorption by as much, either way."}}, "run_times": {"this_property": ["HSE06 single point with band energies (48 atoms, 8 k-points, bands at 1 k-point): 44 s on 16 vCPUs (AMD EPYC).", "r²SCAN+SOC single point with band energies (48 atoms, 18 k-points, with a search for the band edges over many further k-points): 56 s on 16 vCPUs (AMD EPYC).", "Together these used 27 vCPU-minutes.", "Of these, the runs added for a study of the band edges with spin–orbit coupling (methods run: r²SCAN+SOC) used 15 vCPU-minutes.", "A calculation may also rest on runs that weren't added for it."]}}